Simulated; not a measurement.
{"formula": "TiSnO4", "space_group": "I4_1md", "property": "point defect", "of": {"defect": "F on O's site", "site": ["O", "8b", 0, 0.1965, 0.2363]}, "method": {"name": "HSE06 supercell at one k-point, with the atoms held where r²SCAN left them after a search in PBEsol, and corrected for its size", "program": "VASP 6.6.1, with our DFT code for the band gap and the permittivities, and pydefect 0.10.1 for the correction", "known_error": "Twenty donors' levels were 0.13 eV from measured ones on average, but the eight deeper than 0.1 eV were 0.3 off and the worst 1.2."}, "notes": ["Charges from +1 to −1 were calculated, in a supercell of 96 atoms whose images lie 11.2 Å apart. There, at one mean-value k-point, away from Γ, VASP relaxed eleven defect structures with PBEsol, and then, with r²SCAN, the best at each charge that the defect held. A relaxation stops, often at its first step in the second functional, once it is predicted to gain under 4 meV more in the first or 8 meV in the second, and that gain is counted. One that runs out of steps may have up to 50 meV left. The size correction (after Kumagai and Oba) uses a static permittivity of 26 to 137 by axis. Of two sites it is on the one that is lowest at a charge of +1, by 0.16 eV in PBEsol. Its other charges were started only there, and on another site its levels may differ.", "Only the nearest neighbours are listed, so longer bonds may be left out.", "In such a compound of Ti, HSE06's gap may be too wide as well as too narrow, and the levels' depths err with it.", "The remaining notes are on the crystal's structure and ground state.", "The gap in r²SCAN is typically 20 to 30% too narrow, by our tests."], "caution": "Some of these results are doubtful; see the notes after them.", "values": {"host_band_gap_eV": 3.44, "stable_charges": [1, 0], "further_charges_may_be_stable": true, "transition_levels": [{"charges": "+1/0", "above_valence_band_eV": 3.13, "below_conduction_band_eV": 0.31}]}, "structure": {"cell": {"a": 6.618, "c": 6.177}, "sites": [["Ti", "4a", 0, 0, 0], ["Sn", "4a", 0, 0, 0.4978], ["O", "8b", 0, 0.1932, 0.7589], ["O", "8b", 0, 0.1965, 0.2363]], "relaxed_in": "r²SCAN", "starting_structure": "a calculated one from the Alexandria database"}, "ground_state": {"method": "r²SCAN", "program": "our DFT code", "energy_above_hull_meV_per_atom": 49, "magnetic_order": "none"}, "notes_on_the_results": {"notes": ["VASP then ran HSE06 on two of the defect's structures and on the perfect cell, with the atoms held. Those are the states that were stable in r²SCAN or might become so, and the hybrid hasn't tested any other charge. The valence-band top is the perfect cell's highest level, moved by r²SCAN's step from its k-point to the true top, and the gap of 3.4 eV is HSE06's by our DFT code. These values leave out spin–orbit coupling, which hardly changes the ground state's gap.", "As the Fermi level rises through the gap, the defect's charge goes from +1 to 0. (+1/0) lies 3.13 eV above the valence-band top and 0.31 eV below the conduction-band bottom. No negative state was found to be stable in the gap (but no starting structure put a second electron into the first one's distortion).", "Counting from the valence-band top, the study from r²SCAN's energies, in the same gap, has (+1/0) at 3.11 eV. That study's energy at a charge of 0 isn't plain r²SCAN's, whose self-interaction tends to spread a carrier. The trapped electron's energy is taken from its orbital, as calculated in the same structure without that carrier.", "At a charge of +1, it has 1 Sn at 2.14 Å, 2 Ti at 2.15 to 2.20 Å and 1 O at 2.56 Å, where O had 2 Ti at 1.95 to 2.01 Å, 1 Sn at 2.07 Å and 1 O at 2.60 Å. At a charge of 0, with one unpaired electron and 87% of the atoms' spin on one Ti, it has 2 Ti at 2.12 to 2.19 Å and 1 Sn at 2.13 Å, where O had 2 Ti at 1.95 to 2.01 Å and 1 Sn at 2.07 Å.", "With self-interaction taken out, the study in r²SCAN traps an electron 0.32 eV from the conduction-band bottom, at a charge of 0. Methods can differ by half an eV or more on such a carrier, even on one structure.", "At a charge of −1 the extra electrons spread widely from each of the search's usual starting structures that settled in PBEsol, whose conduction band lies too low. So four distorted starting structures were relaxed again at a k-point where that band lies 0.08 eV higher. None gave a settled structure with those electrons localised in the gap. A DX centre isn't ruled out.", "The remaining notes are on the crystal's structure and ground state.", "Another structure of this formula, one from the Materials Project in space group Cmmm, lies 24 meV per atom below the crystal."]}, "run_times": {"this_property": ["Our DFT code, r²SCAN single point (12 atoms, 4×4×4 k-mesh): 8 s on 4 vCPUs (AMD EPYC).", "Our DFT code, HSE06 single point (12 atoms, 4×4×4 k-mesh): 14 s on 16 vCPUs (AMD EPYC).", "Our DFT code, r²SCAN single point with band energies (12 atoms, 5×5×5 k-mesh, bands at 4 k-points): 9 s on 4 vCPUs (AMD EPYC).", "Our DFT code, r²SCAN DFPT Γ-point phonons, permittivity and Born charges with their ground state (12 atoms, 5×5×5 k-mesh, further k-points of its own for the field's response): 26 s on 16 vCPUs (AMD EPYC).", "Our DFT code, r²SCAN DFPT Γ-point phonons with their ground state (12 atoms, 8×8×8 k-mesh): 53 s on 16 vCPUs (AMD EPYC).", "pydefect, finite-size charge corrections, 17 runs: 2 to 4 s each on 4 vCPUs, summing to 40 s.", "Its runs, timed or not, include those on the perfect crystal, and the semilocal search for the defect's structures."]}}